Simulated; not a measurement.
{"formula": "Ag2SnTe3", "space_group": "Cc", "property": "refractive index and optical absorption", "method": {"name": "r²SCAN+rVV10 by independent particles, moved to HSE06's gap, without excitons, local fields, phonons or spin–orbit coupling", "program": "dft"}, "notes": ["Coordinates of k are in the reciprocal axes of the conventional cell.", "The remaining notes are on the crystal's structure and ground state.", "r²SCAN+rVV10 puts Cu's and Ag's filled d levels too high, so such a compound's gap is typically 0.6 to 1.1 eV too narrow, and can close."], "caution": "Some of these results are doubtful; see the notes after them.", "values": {"refractive_index_at_589_nm": null, "onset_of_direct_absorption_at_1_per_μm_eV": null}, "structure": {"cell": {"a": 7.773, "b": 13.669, "c": 7.814, "beta": 108.41}, "sites": [["Ag", "4a", 0, 0.0878, 0], ["Ag", "4a", 0.0363, 0.2592, 0.5285], ["Sn", "4a", 0.0391, 0.414, 0.034], ["Te", "4a", 0.3881, 0.0813, 0.1495], ["Te", "4a", 0.4082, 0.249, 0.6565], ["Te", "4a", 0.4105, 0.4144, 0.131]], "relaxed_in": "r²SCAN+rVV10", "starting_structure": "a calculated one from the Open Quantum Materials Database"}, "ground_state": {"method": "r²SCAN+rVV10", "program": "dft", "energy_above_hull_meV_per_atom": 39, "magnetic_order": "none"}, "notes_on_the_results": {"notes": ["The unshifted direct gap is under 0.15 eV. The dipoles grow as one over that gap, and a shift doesn't shrink them, so the absorption near the edge can be far too high. So none of the figures in these notes is given as a value.", "Optical spectrum by independent particles, in the DFT code with r²SCAN+rVV10, without excitons, local fields, phonons or spin–orbit coupling. Every transition is moved up by 0.27 eV, which makes the least direct gap 0.41 eV, as in HSE06. That is also its band gap.", "The transition across r²SCAN+rVV10's least direct gap, at a point near k = (0, 0.04, 0), is allowed: its Kane energy 2|p|²/m is 1.88 eV, as a mean over polarisations.", "Averaged over polarisations, absorption reaches 1 per μm (10⁴ cm⁻¹) at 0.41 eV, which is at the band gap of 0.41 eV, and 10 per μm at 1.08 eV. At 589 nm (2.10 eV) it is 22 per μm.", "The polarisations' onsets lie close together: their spread, from where one reaches 1 per μm to where all do, is 0.07 eV.", "Up to 7 eV, the mean ε₂, smoothed by 0.1 eV, has peaks of 10 at 1.4 eV and 10 at 4.3 eV.", "With the ions held, the mean permittivity is 14.33 in the static limit, for a long-wave index of 3.79 and a birefringence of 0.245. At 589 nm the mean refractive index is 2.91 (2.76 at 49° from a, 2.98 along b and 2.98 at 30° from c), with a birefringence of 0.218. That photon's energy lies above the direct gap, so the index there is the real part of a complex one, and can change fast with the wavelength. The mean index doesn't rise from 656 nm to 486, where it is 2.98 and 2.81, so it has no Abbe number.", "Sunlight (AM1.5G) offers 66.9 mA/cm² above the band gap of 0.41 eV, of which a film 500 nm thick on a mirror, with no reflection at its front, absorbs 66.2. With only the radiative loss of a perfect absorber with that gap, the film's efficiency would be 10.0%.", "The shift exceeds the gap that it corrects, so the strength of the absorption near the edge is uncertain."], "on_the_method": {"known_error": "Our tests don't cover a spectrum that fails its checks."}}, "run_times": {"this_property": ["HSE06 single point with band energies, 2 runs (12 atoms, 36 k-points, bands at 5 k-points): 84 to 97 s each on 16 vCPUs (AMD EPYC).", "HSE06 single point (12 atoms, 36 k-points): 3.9 min on 16 vCPUs (AMD EPYC).", "r²SCAN+rVV10 single point with independent-particle optics (12 atoms, 100 k-points, 169 bands, k·p interpolation between the k-points): 53 s on 16 vCPUs (AMD EPYC).", "r²SCAN+rVV10 single point with independent-particle optics (12 atoms, 100 k-points, 1 k-point for the optics, 17 empty bands): 40 s on 16 vCPUs (AMD EPYC).", "Together these used 2.2 vCPU-hours."]}}